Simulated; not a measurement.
{"formula": "Hg3Se2S", "space_group": "Cc", "property": "surface energy and work function", "of": {"face": "(1 1 0)", "terminations": ["Se, with Hg at 0.31 Å and Se at 1.03 Å beneath it as cut", "Hg, with Se at 0.21 Å, Hg at 1.03 Å and Se at 1.25 Å beneath it as cut"]}, "method": {"name": "r²SCAN+rVV10 on a slab", "program": "dft", "known_error": "In our r²SCAN tests, work functions were 0.2 eV too low on average and up to 0.7 (37 faces of 16 crystals), and five elements' mean surface energies within 21% of measurement; compounds' are untested."}, "notes": ["The surface stress is rough: in our test on one face of a metal, it went from 0.8 to 1.9 N/m with the mesh and the thickness.", "The cut breaks 9.2 Hg–Se (2.65 to 2.67 Å) bonds per nm², for the two new faces together.", "The slab's two sides differ, so its energy and stress are their means, and any pair of numbers is in the order of the terminations.", "The slab is bare and stoichiometric. A learned potential (PET-OMat) chose its cut and starting positions, from which r²SCAN+rVV10 relaxed it, with its middle held. A reconstruction may have been missed, and no other thickness was tried.", "The values leave out spin–orbit coupling."], "caution": "Some of these results are doubtful; see the notes after them.", "values": {"mean_surface_energy_J_per_m2": 0.4, "work_function_eV": null, "mean_tensile_surface_stress_averaged_over_directions_N_per_m": 0.2, "outer_atoms_move_out_from_slab_middle_A": [{"Se": 0.13}, {"Hg": -1.03}]}, "structure": {"cell": {"a": 7.42, "b": 12.857, "c": 7.419, "beta": 109.44}, "sites": [["Hg", "4a", 0, 0.0778, 0], ["Hg", "4a", 0.0017, 0.2431, 0.5148], ["Hg", "4a", 0.0131, 0.4165, 0.0179], ["Se", "4a", 0.3795, 0.0848, 0.1369], ["Se", "4a", 0.3805, 0.2529, 0.6354], ["S", "4a", 0.3791, 0.4192, 0.1351]], "relaxed_in": "r²SCAN+rVV10", "starting_structure": "a calculated one from the Alexandria database", "slab": {"atoms": 24, "thickness_A": 12.3, "surface_cell": {"a": 7.42, "b": 7.42, "gamma": 80.4}}}, "ground_state": {"method": "r²SCAN+rVV10", "program": "dft", "energy_above_hull_meV_per_atom": 32, "magnetic_order": "none"}, "notes_on_the_results": {"notes": ["The crystal has next to no gap, but the slab has one of 0.47 eV, and its Fermi level is taken at the middle of that. So its levels are unreliable, and aren't given as values.", "Relaxing moves Hg atoms by up to 1.2 Å, so the values are of a face that has rearranged, and may no longer end as it was cut.", "Another cut of this face gives 0.41 J/m², as the mean of its two sides.", "The remaining notes are on the crystal's structure and ground state.", "The ground state's bands, in r²SCAN+rVV10, touch or overlap only slightly, and that functional can close a real gap."]}, "run_times": {"this_property": ["The learned potential PET-OMat, first guess at the structure, which DFT may not use (12 atoms): 6 s on 4 vCPUs (AMD EPYC).", "The learned potential PET-OMat, screening and relaxations of candidate slabs, 3 runs (at most 112 atoms): from 70 s (1 face) to 4.0 min (15 faces) on 16 vCPUs, summing to 6.7 min.", "r²SCAN+rVV10 relaxation in a fixed cell (24 atoms, 25 k-points, cell with vacuum, 7 steps): 12 min on 4 vCPUs (Intel Xeon Platinum 8375C).", "r²SCAN+rVV10 single point, 3 runs: from 46 s (12 atoms, 704 k-points) to 1.9 min (24 atoms, 64 k-points, cell with vacuum) on 16 vCPUs (AMD EPYC), summing to 4.0 min.", "r²SCAN+rVV10 relaxation in a fixed cell, 4 runs (cell with vacuum): from 85 s (24 atoms, 25 k-points, 7 steps) to 18 min (48 atoms, 15 k-points, 33 steps) on 16 vCPUs (AMD EPYC), summing to 22 min.", "r²SCAN+rVV10 single point, 6 runs: from 48 s (12 atoms, 640 k-points) to 3.0 min (48 atoms, 40 k-points, cell with vacuum) on 16 vCPUs, summing to 10 min.", "r²SCAN+rVV10 single point with band energies, 2 runs (24 atoms, 64 k-points, bands at 20 k-points, cell with vacuum): 1.8 to 1.9 min each on 16 vCPUs.", "Together these used 13 vCPU-hours.", "These runs were for 5 cuts of its faces together."]}}